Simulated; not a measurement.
{"formula": "Rb2Np2S5", "space_group": "Cmce", "property": "band gap", "method": {"name": "HSE06, without phonons or spin–orbit coupling", "program": "dft", "known_error": "We have no test on such magnets, and in our tests on four magnetic dioxides of actinides HSE06 missed the measured gap by 0.3 eV on average."}, "notes": ["HSE06 with spin–orbit coupling isn't set up here for magnets.", "Spin–orbit coupling, which is left out, splits a partly filled f shell, and may change this gap markedly.", "Coordinates of k are in the reciprocal axes of the conventional cell.", "The remaining notes are on the crystal's structure and ground state.", "A partly filled 5f shell has several states in r²SCAN, and a calculation can end in one that is up to 0.1 eV per atom above the lowest, with another gap and another ranking of the magnetic orders.", "The ground state's moments on neptunium are the spins alone, without the orbital moments that spin–orbit coupling brings. The real moments on neptunium, and their order, may be quite different, or they may vanish.", "r²SCAN puts the filled 5f levels of neptunium too high and the empty ones too low, which can close a gap, and then makes its magnetic order unreliable.", "r²SCAN+rVV10 can give a metal moments that are too large, or that the real one lacks, and can choose the wrong order."], "caution": "The crystal's structure or ground state is in some doubt; see the notes after the results.", "structure": {"cell": {"a": 15.782, "b": 7.658, "c": 7.662}, "sites": [["Rb", "8d", 0.2076, 0, 0], ["Np", "8f", 0, 0.1617, 0.3381], ["S", "4a", 0, 0, 0], ["S", "16g", 0.107, 0.1441, 0.6439]], "relaxed_in": "r²SCAN+rVV10", "starting_structure": "a calculated one from the Open Quantum Materials Database"}, "values": {"band_gap_eV": 0.66, "gap_type": "direct", "valence_top_at": "zone-boundary point k = (1, 0, 0)", "conduction_bottom_at": "zone-boundary point k = (1, 0, 0)", "least_direct_gap_eV": 0.66, "band_gap_with_spin_orbit_eV": null}, "ground_state": {"method": "r²SCAN+rVV10", "program": "dft", "energy_above_hull_meV_per_atom": 38, "band_gap_eV": 0.0, "band_gap_with_spin_orbit_eV": 0.0, "magnetic_order": "ferromagnetic", "kind_of_order_is_decided_in_this_method": false}, "notes_on_the_results": {"notes": ["Both edges belong to the majority spin.", "The valence bands are as high at Γ, to within 0.01 eV.", "The structure was relaxed as a metal's, since r²SCAN+rVV10 leaves it no gap.", "The remaining notes are on the crystal's structure and ground state.", "The magnetic order is undecided, since the lowest states are too close to rank with confidence.", "The ground state's bands, in r²SCAN+rVV10, touch or overlap only slightly, and that functional can close a real gap."]}, "run_times": {"this_property": ["HSE06 single point with band energies, 3 runs (18 atoms, 36 k-points, spin-polarised): from 8.0 min to 10 min (both of those: bands at 6 k-points) on 32 vCPUs (Intel Xeon), summing to 28 min.", "PBEsol+U single point, 2 runs (18 atoms, 6 k-points, spin-polarised): 35 to 98 s each on 4 vCPUs (Intel Xeon).", "PBEsol+U search for the lowest filling of the orbitals (18 atoms, 6 k-points, spin-polarised, light settings): 3.0 min on 4 vCPUs (Intel Xeon).", "Together these used 16 vCPU-hours."]}}